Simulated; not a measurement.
{"formula": "Pd2HfIn", "space_group": "Fm-3m", "property": "relaxed structure and ground state", "method": {"name": "r²SCAN+D4", "program": "dft", "in_general": "The crystal is relaxed with density functional theory in a plane-wave PAW code, using r²SCAN+D4, with spin. That is r²SCAN, a meta-GGA functional, with the D4 correction for dispersion forces. DFT starts from a learned potential's guess (PET-MAD or PET-OMat) where that lies near the starting structure, and from the starting structure too where the guess goes far. A few collinear magnetic orders are tried wherever a moment survives, and the relaxation keeps the starting symmetry unless such an order lowers it. All this is at 0 K, for perfectly ordered crystals, without zero-point energy, spin–orbit coupling or a Hubbard U. D4 adds an attraction between pairs of atoms, whose strength goes by their elements, their numbers of neighbours and their estimated charges, and a term for triples. For many elements the pairs' strength can change abruptly with the number of neighbours, which put steps of up to 40 meV per atom in the energies of their measured crystals as we scaled the cells. Such steps turned up with Be, Na, Mg, K, Ca, Cr, Mn, Fe, Co, Ni, Rb, Sr, Tc, Ru, Pd, In, Sn, Cs, Ba, Eu, Re, Os, Tl and Pb, though seldom with some of them. Smaller ones, of up to about 7 meV per atom, also turned up with some of the other elements, most often Mo and W."}, "notes": ["The dispersion term of r²SCAN+D4 can change abruptly with an atom's number of neighbours. As we scaled measured crystals' cells, this put steps of up to 23 meV per atom in the energies of some with Pd, and of up to 8 meV per atom in the energies of some with In. We didn't check this crystal or its elements' references for such a step. One could make its cell and energy wrong."], "structure": {"cell": {"a": 6.531}, "sites": [["Pd", "8c", 0.25, 0.25, 0.25], ["Hf", "4a", 0, 0, 0], ["In", "4b", 0.5, 0.5, 0.5]], "relaxed_in": "r²SCAN+D4", "starting_structure": "a calculated one from the Materials Cloud three-dimensional crystals database, as copied in the data set Massive Atomic Diversity", "before_relaxation": {"space_group": "Fm-3m", "cell": {"a": 6.502}, "sites": [["Pd", "8c", 0.25, 0.25, 0.25], ["Hf", "4a", 0, 0, 0], ["In", "4b", 0.5, 0.5, 0.5]]}}, "values": {"volume_Å3_per_atom": 17.41, "density_g_per_cm3": 12.07, "formation_energy_eV_per_atom": -0.736, "band_gap_eV": 0.0, "magnetic_order": "none"}, "notes_on_the_results": {"notes": ["Relaxed Pd₂HfIn: space group Fm-3m, 4 atoms in the primitive cell, 17.41 Å³ per atom, 12.07 g/cm³", "Neighbours: Pd has 4 In at 2.83 Å, 4 Hf at 2.83 Å and 6 Pd at 3.27 Å. Hf has 8 Pd at 2.83 Å and 6 In at 3.27 Å. In has 8 Pd at 2.83 Å and 6 Hf at 3.27 Å.", "Formation energy: −0.736 eV per atom, from fcc Pd (space group Fm-3m, ferromagnetic in r²SCAN+D4, unlike the real metal; the moments lower it by about 10 meV per atom), hcp Hf (space group P6_3/mmc) and fcc In (space group Fm-3m, not its usual form).", "Magnetism: no moments. No lower state came from starting with parallel or opposed spins.", "Band gap (r²SCAN+D4): none, so it is a metal. The density of states at the Fermi level, averaged over about 0.1 eV, is 0.54 per eV per atom."]}, "run_times": {"this_calculation": ["r²SCAN+D4 single point, 7 runs: from 4 s (4 atoms, 5×5×5 k-mesh, spin-polarised) to 11 s (8 atoms, 256 k-points, spin-polarised, light settings) on 4 vCPUs (AMD EPYC), summing to 43 s.", "r²SCAN+D4 relaxation, 2 runs (4 atoms): 5 s (8×8×8 k-mesh, 5 steps) and 11 s (15×15×15 k-mesh, 4 steps) on 4 vCPUs (AMD EPYC).", "r²SCAN+D4 single point with band energies (4 atoms, 9×9×9 k-mesh, bands at 108 k-points): 6 s on 4 vCPUs (AMD EPYC).", "Together these used 4.3 vCPU-minutes."]}}